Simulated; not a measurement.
{"formula": "Sr2CaAl9", "space_group": "R-3m", "property": "orbital make-up of the electronic states", "method": {"name": "r²SCAN, with Löwdin's projections of the states", "program": "our DFT code", "known_error": "In our tests on 61 crystals, our DFT code and VASP agreed within 0.05 eV on a centre and 1 point on a share nine times in ten, but another choice of orbitals often changes a share by 10 to 60% of itself, and typically moves a centre by 0.1 eV, or by 0.3 for an early metal's d and 0.7 for a metal's p."}, "notes": ["Our DFT code projects the states on free atoms' orbitals, made orthogonal by Löwdin's method, and our own script averages over energy, so counts and shares are approximate.", "A shell's centre is the mean energy of the middle 80% of its filled states, over all its element's atoms, and its marks are the means around their 10% and 90% points. Its count includes its share of the bonds, so a formally empty shell has one too.", "Energies are from the Fermi level, and states are counted down to −17 eV. A shell may have gaps between its marks, so its centre is a mean and needn't be a level. Weight in a distant band can pull a mark far out, and the centre too.", "Densities of states are of both spins, and are converged to about 5%, except beside narrow peaks and in dips. Those at the Fermi level are averaged over about 0.1 eV, so beside a steep edge they take in its tail.", "The rest of the states lies in shells that aren't named, such as most elements' outer s, or in no orbital, as between the atoms. Most metals' empty p shells aren't projected on, so their neighbours' counts and shares take in part of that weight.", "The empty d shells of Sr and Ca are projected on for the shares, and not for the counts.", "The d shells of Sr and Ca are wide enough to take in part of the neighbours' states, so their weight at the Fermi level can be too high."], "structure": {"cell": {"a": 5.75, "c": 27.007}, "sites": [["Sr", "6c", 0, 0, 0.1421], ["Ca", "3a", 0, 0, 0], ["Al", "3b", 0, 0, 0.5], ["Al", "6c", 0, 0, 0.3349], ["Al", "18h", 0.1639, 0.8361, 0.2535]], "relaxed_in": "r²SCAN", "starting_structure": "a calculated one from the Alexandria database"}, "values": {"filled_shells": {"Al 3p": {"electrons_per_atom": 2.4, "centre_eV": -3.25, "lower_mark_eV": -7.3, "upper_mark_eV": -0.7}}, "states_at_the_fermi_level_per_eV_per_atom": 0.41, "mean_states_per_eV_per_atom_in_ranges_from_the_fermi_level": {"−1.5 to 0 eV": 0.36, "−0.3 to 0 eV": 0.35, "0 to 0.3 eV": 0.45, "0 to 1.5 eV": 0.44}, "shares_at_the_fermi_level_percent": {"Al 3p": 54, "Sr 4d": 15, "Ca 3d": 7, "the rest": 24}, "states_at_the_fermi_level_per_eV_per_atom_of_its_element": {"Sr 4d": 0.36, "Ca 3d": 0.35, "Al 3p": 0.3}}, "ground_state": {"method": "r²SCAN", "program": "our DFT code", "energy_above_hull_meV_per_atom": 65, "magnetic_order": "none"}, "notes_on_the_results": {"notes": ["Within 1.5 eV of the Fermi level the density of states, per eV and atom and averaged over about 0.1 eV, is highest (0.54) at the upper end of that range. Within 1.5 eV of the Fermi level it is lowest (0.33) at −1.30 eV."]}, "run_times": {"this_property": ["Our DFT code, r²SCAN single point with density of states, 2 runs (12 atoms, 7×7×7 k-mesh, 14×14×14 k-mesh for the density of states): 21 to 28 s each on 16 vCPUs (AMD EPYC).", "Of these, the runs added for the analysis of the shells (methods run: r²SCAN) used 7.5 vCPU-minutes.", "Of these, the runs added for the analysis of the Fermi level (methods run: r²SCAN) used 5.6 vCPU-minutes.", "A calculation may also rest on runs that weren't added for it."]}}